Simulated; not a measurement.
{"formula": "SmAgPb", "space_group": "P6_3mc", "property": "electric field gradients and quadrupole couplings", "method": {"name": "r²SCAN", "program": "our DFT code", "known_error": "In our tests on 74 crystals, 83 quadrupole couplings of various elements lay typically 10% from the measured ones, and within 25% four times in five, though small ones can be far off."}, "notes": ["The gradients are for atoms at rest. Vzz is the tensor's principal value of largest size.", "Spin–orbit coupling is left out, which can move the gradients at and beside Pb. In our tests it moved some heavy elements' by next to nothing, and Bi's in Bi₂Se₃ by over half.", "We haven't compared a gradient at Pb with measurement, so the known error doesn't cover it.", "In our tests on five metals of lanthanides with 4f in the core, each relaxed in both codes, our DFT code's and VASP's gradients at atoms other than the lanthanide and Pt differed by up to a quarter, and small ones and their asymmetries by more.", "The remaining notes are on the crystal's structure and ground state.", "Sm is calculated as trivalent, with its 4f electrons held in the core, so their moment and levels are left out. Its PAW file is pslibrary's, regenerated with an added f projector that was set by agreement with VASP.", "The ground state's values with spin–orbit coupling are our DFT code's without it, plus the changes that VASP finds in r²SCAN, since our DFT code can't add it with our PAW files that hold 4f electrons in the core."], "caution": "Some of these results are doubtful; see the notes after them.", "structure": {"cell": {"a": 4.818, "c": 7.634}, "sites": [["Sm", "2a", 0, 0, 0], ["Ag", "2b", "1/3", "2/3", 0.1863], ["Pb", "2b", "1/3", "2/3", 0.7814]], "relaxed_in": "r²SCAN", "starting_structure": "a calculated one from the Materials Project"}, "values": {"sites": {"Sm": {"Vzz_1e21_V_per_m2": null}, "Ag": {"Vzz_1e21_V_per_m2": 1.69, "asymmetry": 0.0, "Vzz_axis": "along c (towards a neighbouring Pb)"}, "Pb": {"Vzz_1e21_V_per_m2": 13.3, "asymmetry": 0.0}}}, "ground_state": {"method": "r²SCAN", "program": "our DFT code", "energy_above_hull_meV_per_atom": 0, "magnetic_order_without_4f_moments": "none"}, "notes_on_the_results": {"notes": ["In 10²¹ V/m², Vzz comes out as −2.81 (asymmetry 0.00) at Sm. That isn't given as a value, since the 4f electrons are frozen as a round shell, which leaves out their own gradient.", "By Löwdin's projections, Ag's d orbitals hold 9.77 electrons, and dxy + dx²−y² − (dxz + dyz)/2 − dz² is −0.04, with z along the axis of Vzz. These counts move charge from anions to cations, so they compare only between sites with like neighbours, and to about 0.03 electron. A positive imbalance makes Vzz more positive, but uneven p orbitals, which aren't counted, often outweigh it.", "At Pb, a coarser mesh of k-points may change the gradient by up to a quarter, or by 0.04 × 10²¹ V/m² where it is small.", "The remaining notes are on the crystal's structure and ground state.", "Learned potentials relaxed some other structures of this formula and put them higher, and DFT didn't calculate them, so one may still be lower."]}, "run_times": {"this_property": ["Our DFT code, r²SCAN single point with electric field gradients (6 atoms, 3,179 k-points): 13 s on 16 vCPUs (AMD EPYC).", "Our DFT code, r²SCAN single point with electric field gradients (6 atoms, 1,521 k-points): 22 s on 4 vCPUs (AMD EPYC).", "Our DFT code, r²SCAN single point (6 atoms, 700 k-points): 22 s on 4 vCPUs (AMD EPYC).", "Together these used 6.4 vCPU-minutes."]}}